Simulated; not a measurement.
{"material": "YPt₃ on GaN(10-10)", "family": "contacts to nitride semiconductors", "design": {"semiconductor": "GaN", "face": "(10-10)", "contact": "YPt3"}, "name": "YPt₃ on GaN(10-10)", "semiconductor": "GaN", "semiconductor_face": "(10-10)", "contact": "YPt3", "contact_structure": "relaxed from COD 1537937", "contact_space_group": "Pm-3m", "spin": "none, so any magnetic order is left out", "terminating_element": null, "segregated_element": null, "method": "Periodic cells of alternating semiconductor and contact, each with two interfaces and its own orientation of the contact, which takes the strain. The learned potential PET-MAD chose each cell's endings and arrangement. Our DFT code then relaxed all but the semiconductor's middle in r²SCAN (PAW, 480 eV). A barrier joins r²SCAN's Fermi level to the bulk's HSE06 band edges through the electrostatic potential in that middle, with spin–orbit coupling in the valence edge. It and the interface energy are means of the cell's two interfaces. The interface energy is against the bulk semiconductor and the strained contact, whose strain energy is the learned potential's, at the chemical potentials given, and against the pure element for any added atoms. A relaxation has settled once its forces are under 0.12 eV/Å and the next step promises under 0.03 eV, or once they are under 0.35 eV/Å and two steps have gained under 0.03 eV.", "check_against_measurements": {"summary": "This method failed its comparison with measurements on such contacts. Against published electron barriers of 13 contacts on GaN and AlN, it was 1.16 eV off (root mean square), though studies of n-type and p-type layers differ by more than that among themselves. Within one study, the difference between two contacts was 1.00 eV off, which is worse than the 0.42 eV of predicting none. AlGaN₂, BN, most compounds and interface energies are unchecked. That comparison came before the search was made to favour stoichiometric faces, and a rerun of most of its cases was still worse than predicting none. The calculated gaps of GaN and AlN are 3.15 and 5.61 eV, against a measured 3.43 (Liu et al., MRS Proceedings) and 6.02 (Physical Review B 82, 075208, 2010). So these values are this method's, and aren't known to be a real contact's.", "properties": {}}, "notes": ["every interface is clean and at 0 K; the search lets the outer 3 to 4 Å of each crystal mix, which for a reactive metal can take up most or all of the contact, as that may be only 11 Å thick", "the search is short and can miss the lowest arrangement, and the barriers have no image lowering or band bending", "the k-mesh is shifted to leave out the zone's centre, so states at a band's very edge aren't sampled; a negative barrier means that the Fermi level lies in the band, and its size is rough", "VASP supplied the band edges' small steps from the k-mesh to the true extrema, and the spin–orbit shift"], "caution": "Some of these results are doubtful; see the notes after them.", "electron_barrier_eV": 1.08, "hole_barrier_eV": 2.07, "hse06_band_gap_eV": 3.15, "interface_energy_J_per_m2": 0.86, "values_are": "means over the cells", "cells_without_a_result": 0, "barrier_standard_error_eV": 0.27, "barrier_standard_error_is": "from the 0.27 eV by which such a contact's cells usually scatter", "chemical_potentials_against_the_elements_eV": {"Ga": -0.65, "N": -0.65, "Y": -2.14, "Pt": -0.71}, "cells": [{"contact_face": "(100)", "contact_strains_percent": [5.8, -6.7], "area_angstrom2": 66.2, "formula": "Ga65N65Pt36Y17", "electron_barrier_eV": 1.08, "hole_barrier_eV": 2.07, "interface_energy_J_per_m2": 0.86, "rough_electron_barriers_at_the_semiconductors_upper_and_lower_faces_from_the_field_in_its_middle_eV": [1.25, 0.91], "k_mesh": [4, 4, 1], "largest_force_eV_per_angstrom": 0.083, "relaxation_settled": true, "thickest_mixed_layer_angstrom": 2.0, "contact_atoms": 53, "contact_atoms_over_3.6_angstrom_from_the_semiconductors": 30, "structure_from_the_learned_potential": {"lattice_angstrom": [[3.188, 5.194, 0.0], [-9.565, 5.194, 0.0], [-1.719, 1.564, 37.46]], "species": ["Pt", "Pt", "Pt", "Pt", "Pt", "Pt", "Pt", "Y", "Pt", "Pt", "Pt", "Y", "N", "Y", "Y", "Y", "Ga", "Ga", "N", "N", "N", "Ga", "N", "Ga", "N", "N", "Ga", "N", "N", "Ga", "Ga", "Ga", "Ga", "Ga", "N", "Ga", "Ga", "N", "N", "N", "N", "N", "N", "N", "Ga", "Ga", "Ga", "Ga", "Ga", "N", "Ga", "N", "Ga", "N", "Ga", "N", "Ga", "N", "Ga", "N", "Ga", "N", "Ga", "N", "Ga", "N", "Ga", "N", "Ga", "N", "Ga", "N", "Ga", "N", "Ga", "N", "Ga", "N", "Ga", "N", "Ga", "N", "Ga", "N", "Ga", "N", "Ga", "N", "Ga", "N", "Ga", "N", "Ga", "N", "Ga", "N", "Ga", "N", "Ga", "N", "Ga", "N", "Ga", "N", "Ga", "N", "Ga", "N", "Ga", "N", "Ga", "N", "N", "Ga", "Ga", "Ga", "N", "Ga", "N", "N", "Ga", "N", "N", "Ga", "N", "Ga", "N", "Ga", "N", "N", "Ga", "Ga", "Ga", "Ga", "N", "N", "N", "Ga", "N", "Ga", "Ga", "N", "Ga", "N", "Y", "Y", "Y", "Y", "Pt", "Pt", "Pt", "Ga", "Pt", "Pt", "Pt", "Pt", "Pt", "Pt", "Pt", "Pt", "Pt", "Pt", "Pt", "Y", "Y", "Y", "Y", "Pt", "Pt", "Pt", "Pt", "Pt", "Pt", "Pt", "Pt", "Pt", "Pt", "Pt", "Pt", "Y", "Y", "Y", "Y"], "cartesian_positions_angstrom": [[-6.598, 5.088, -14.81], [0.527, 1.27, -14.796], [-7.362, 8.747, -14.657], [0.067, 5.32, -14.655], [-1.862, 2.627, -14.572], [-4.546, 7.753, -14.544], [-4.74, 3.101, -14.362], [-2.7, 5.388, -13.854], [2.084, 5.62, -12.759], [-5.194, 5.876, -12.614], [-7.972, 5.645, -12.506], [-0.212, 3.47, -12.26], [-1.472, 5.426, -12.024], [-3.305, 1.972, -12.014], [-3.203, 8.441, -11.996], [-6.449, 8.22, -11.957], [-4.796, 5.247, -10.258], [1.677, 5.235, -10.238], [-4.805, 3.164, -10.235], [-1.6, 3.153, -10.213], [1.604, 3.225, -10.183], [-1.656, 5.125, -10.133], [-4.788, 8.408, -10.143], [-7.961, 5.24, -10.105], [0.005, 5.84, -9.29], [-3.219, 5.797, -9.218], [0.007, 2.581, -9.215], [0.009, 0.636, -9.164], [-6.356, 5.833, -9.158], [-3.194, 2.618, -9.167], [-3.188, 7.754, -9.148], [-6.372, 7.777, -9.105], [0.014, 5.198, -7.408], [-3.201, 5.189, -7.358], [0.002, 3.241, -7.382], [-6.372, 5.183, -7.34], [-6.379, 10.395, -7.34], [-3.195, 3.234, -7.354], [-3.188, 8.416, -7.346], [-6.378, 8.439, -7.318], [-1.588, 5.825, -6.468], [1.584, 5.841, -6.449], [-4.78, 5.83, -6.43], [-7.969, 5.834, -6.431], [-1.585, 2.602, -6.441], [-7.985, 7.791, -6.425], [-1.592, 7.778, -6.424], [-4.782, 7.784, -6.411], [-1.591, 5.195, -4.606], [-1.594, 3.238, -4.609], [1.591, 5.199, -4.6], [1.591, 3.242, -4.6], [-4.781, 5.192, -4.589], [-4.783, 3.234, -4.602], [-7.971, 5.197, -4.59], [-4.781, 8.434, -4.594], [-3.188, 2.599, -3.682], [0.0, 5.836, -3.682], [0.0, 2.599, -3.682], [0.0, 0.642, -3.682], [-3.188, 7.792, -3.682], [-3.188, 5.836, -3.682], [-6.377, 7.792, -3.682], [-6.377, 5.836, -3.682], [0.0, 5.196, -1.841], [0.0, 3.239, -1.841], [0.0, 0.002, -1.841], [-6.377, 8.433, -1.841], [-3.188, 5.196, -1.841], [-3.188, 3.239, -1.841], [-6.377, 5.196, -1.841], [-3.188, 8.433, -1.841], [-1.594, 2.599, -0.92], [1.594, 5.836, -0.92], [1.594, 2.599, -0.92], [-7.971, 5.836, -0.92], [-4.783, 2.599, -0.92], [-1.594, 5.836, -0.92], [-4.783, 7.792, -0.92], [-4.783, 5.836, -0.92], [1.594, 5.196, 0.92], [1.594, 3.239, 0.92], [-7.971, 5.196, 0.92], [-4.783, 8.433, 0.92], [-1.594, 5.196, 0.92], [-1.594, 3.239, 0.92], [-4.783, 5.196, 0.92], [-4.783, 3.239, 0.92], [0.0, 2.599, 1.841], [0.0, 0.642, 1.841], [-6.377, 7.792, 1.841], [-6.377, 5.836, 1.841], [-3.188, 2.599, 1.841], [0.0, 5.836, 1.841], [-3.188, 7.792, 1.841], [-3.188, 5.836, 1.841], [0.0, 0.002, 3.682], [-6.377, 8.433, 3.682], [-6.377, 5.196, 3.682], [-3.188, 8.433, 3.682], [0.0, 5.196, 3.682], [0.0, 3.239, 3.682], [-3.188, 5.196, 3.682], [-3.188, 3.239, 3.682], [1.604, 2.596, 4.601], [-7.963, 5.831, 4.607], [-4.782, 7.797, 4.616], [-4.786, 5.839, 4.616], [-1.592, 2.594, 4.565], [1.596, 5.833, 4.59], [-4.792, 2.601, 4.587], [-1.603, 5.842, 4.601], [-1.592, 3.251, 6.383], [1.606, 5.185, 6.418], [-7.945, 5.196, 6.44], [-1.621, 5.205, 6.438], [-4.812, 3.249, 6.424], [-4.795, 5.207, 6.455], [1.622, 3.23, 6.454], [-4.775, 8.432, 6.483], [-3.184, 2.601, 7.243], [-0.002, 5.846, 7.294], [0.022, 0.639, 7.318], [-0.011, 2.59, 7.29], [-3.222, 5.85, 7.404], [-3.182, 7.806, 7.403], [-6.374, 5.829, 7.43], [-6.364, 7.795, 7.431], [-3.204, 3.251, 9.047], [-0.091, 3.27, 9.088], [0.03, 5.19, 9.121], [-9.479, 5.235, 9.157], [-3.29, 5.194, 9.248], [-6.391, 5.25, 9.293], [-6.329, 8.458, 9.296], [-3.09, 8.431, 9.322], [1.64, 5.844, 9.987], [-1.404, 7.562, 9.981], [-1.611, 5.695, 10.045], [-1.673, 2.596, 10.059], [1.43, 2.81, 10.111], [-7.985, 5.97, 10.227], [-4.664, 7.888, 10.343], [-4.852, 5.808, 10.409], [-0.688, 0.514, 12.092], [-6.708, 6.797, 12.124], [-5.149, 4.056, 12.168], [-1.415, 5.082, 12.233], [-2.911, 2.507, 12.347], [0.806, 3.324, 12.535], [-4.7, 8.977, 12.659], [-4.112, 7.012, 14.108], [-1.68, 7.076, 14.283], [0.553, 5.482, 14.347], [-1.119, 2.826, 14.396], [-3.431, 4.354, 14.405], [-8.427, 6.458, 14.396], [-6.003, 5.359, 14.438], [-6.732, 9.127, 14.457], [-3.06, 2.268, 16.496], [0.802, 3.405, 16.482], [-7.941, 4.678, 16.516], [-3.922, 6.132, 16.58], [-1.463, 4.889, 16.434], [-0.772, 0.807, 16.511], [-6.381, 7.311, 16.529], [-5.503, 3.482, 16.546], [-1.906, 6.761, 18.583], [-1.139, 2.837, 18.556], [-6.754, 9.25, 18.579], [-5.908, 5.434, 18.618], [0.437, 5.386, 18.573], [-8.341, 6.682, 18.586], [-4.33, 8.018, 18.608], [-3.493, 4.162, 18.566], [-3.085, 2.235, 20.569], [0.788, 3.381, 20.619], [-7.924, 4.767, 20.585], [-3.909, 6.145, 20.679], [-1.53, 4.842, 20.708], [-0.815, 0.759, 20.687], [-6.341, 7.359, 20.706], [-5.498, 3.51, 20.691]]}, "structure_relaxed_in_r2scan": {"lattice_angstrom": [[3.188, 5.194, 0.0], [-9.565, 5.194, 0.0], [-1.755, 1.53, 37.334]], "species": ["Pt", "Pt", "Pt", "Pt", "Pt", "Pt", "Pt", "Y", "Pt", "Pt", "Pt", "Y", "N", "Y", "Y", "Y", "Ga", "Ga", "N", "N", "N", "Ga", "N", "Ga", "N", "N", "Ga", "N", "N", "Ga", "Ga", "Ga", "Ga", "Ga", "N", "Ga", "Ga", "N", "N", "N", "N", "N", "N", "N", "Ga", "Ga", "Ga", "Ga", "Ga", "N", "Ga", "N", "Ga", "N", "Ga", "N", "Ga", "N", "Ga", "N", "Ga", "N", "Ga", "N", "Ga", "N", "Ga", "N", "Ga", "N", "Ga", "N", "Ga", "N", "Ga", "N", "Ga", "N", "Ga", "N", "Ga", "N", "Ga", "N", "Ga", "N", "Ga", "N", "Ga", "N", "Ga", "N", "Ga", "N", "Ga", "N", "Ga", "N", "Ga", "N", "Ga", "N", "Ga", "N", "Ga", "N", "Ga", "N", "Ga", "N", "Ga", "N", "N", "Ga", "Ga", "Ga", "N", "Ga", "N", "N", "Ga", "N", "N", "Ga", "N", "Ga", "N", "Ga", "N", "N", "Ga", "Ga", "Ga", "Ga", "N", "N", "N", "Ga", "N", "Ga", "Ga", "N", "Ga", "N", "Y", "Y", "Y", "Y", "Pt", "Pt", "Pt", "Ga", "Pt", "Pt", "Pt", "Pt", "Pt", "Pt", "Pt", "Pt", "Pt", "Pt", "Pt", "Y", "Y", "Y", "Y", "Pt", "Pt", "Pt", "Pt", "Pt", "Pt", "Pt", "Pt", "Pt", "Pt", "Pt", "Pt", "Y", "Y", "Y", "Y"], "cartesian_positions_angstrom": [[-6.554, 5.118, -14.779], [0.546, 1.335, -14.746], [-7.371, 8.768, -14.6], [0.07, 5.373, -14.638], [-1.898, 2.659, -14.549], [-4.5, 7.787, -14.528], [-4.784, 3.086, -14.333], [-2.664, 5.39, -13.856], [2.107, 5.644, -12.749], [-5.147, 5.868, -12.619], [-7.949, 5.654, -12.499], [-0.204, 3.519, -12.305], [-1.474, 5.467, -11.988], [-3.299, 2.001, -11.999], [-3.204, 8.387, -11.967], [-6.46, 8.201, -11.984], [-4.788, 5.242, -10.258], [1.667, 5.233, -10.248], [-4.806, 3.174, -10.204], [-1.609, 3.168, -10.193], [1.6, 3.224, -10.187], [-1.653, 5.128, -10.12], [-4.786, 8.418, -10.131], [-7.971, 5.238, -10.106], [0.008, 5.843, -9.278], [-3.22, 5.806, -9.205], [-0.001, 2.581, -9.228], [0.002, 0.636, -9.172], [-6.359, 5.833, -9.17], [-3.192, 2.62, -9.154], [-3.19, 7.755, -9.132], [-6.38, 7.778, -9.118], [0.015, 5.197, -7.409], [-3.203, 5.19, -7.356], [0.002, 3.242, -7.382], [-6.373, 5.189, -7.348], [-6.38, 10.394, -7.348], [-3.195, 3.238, -7.34], [-3.188, 8.424, -7.331], [-6.38, 8.439, -7.322], [-1.587, 5.826, -6.466], [1.586, 5.84, -6.447], [-4.783, 5.833, -6.428], [-7.971, 5.834, -6.434], [-1.583, 2.601, -6.442], [-7.986, 7.79, -6.431], [-1.592, 7.777, -6.42], [-4.787, 7.786, -6.413], [-1.591, 5.195, -4.607], [-1.594, 3.239, -4.606], [1.591, 5.198, -4.602], [1.592, 3.241, -4.6], [-4.782, 5.193, -4.59], [-4.783, 3.236, -4.596], [-7.971, 5.198, -4.594], [-4.782, 8.436, -4.591], [-3.188, 2.599, -3.682], [0.0, 5.836, -3.682], [0.0, 2.599, -3.682], [0.0, 0.642, -3.682], [-3.188, 7.792, -3.682], [-3.188, 5.836, -3.682], [-6.377, 7.792, -3.682], [-6.377, 5.836, -3.682], [0.0, 5.196, -1.841], [0.0, 3.239, -1.841], [0.0, 0.002, -1.841], [-6.377, 8.433, -1.841], [-3.188, 5.196, -1.841], [-3.188, 3.239, -1.841], [-6.377, 5.196, -1.841], [-3.188, 8.433, -1.841], [-1.594, 2.599, -0.92], [1.594, 5.836, -0.92], [1.594, 2.599, -0.92], [-7.971, 5.836, -0.92], [-4.783, 2.599, -0.92], [-1.594, 5.836, -0.92], [-4.783, 7.792, -0.92], [-4.783, 5.836, -0.92], [1.594, 5.196, 0.92], [1.594, 3.239, 0.92], [-7.971, 5.196, 0.92], [-4.783, 8.433, 0.92], [-1.594, 5.196, 0.92], [-1.594, 3.239, 0.92], [-4.783, 5.196, 0.92], [-4.783, 3.239, 0.92], [0.0, 2.599, 1.841], [0.0, 0.642, 1.841], [-6.377, 7.792, 1.841], [-6.377, 5.836, 1.841], [-3.188, 2.599, 1.841], [0.0, 5.836, 1.841], [-3.188, 7.792, 1.841], [-3.188, 5.836, 1.841], [0.0, 0.002, 3.682], [-6.377, 8.433, 3.682], [-6.377, 5.196, 3.682], [-3.188, 8.433, 3.682], [0.0, 5.196, 3.682], [0.0, 3.239, 3.682], [-3.188, 5.196, 3.682], [-3.188, 3.239, 3.682], [1.602, 2.596, 4.607], [-7.964, 5.831, 4.603], [-4.78, 7.796, 4.624], [-4.786, 5.84, 4.61], [-1.592, 2.592, 4.57], [1.598, 5.832, 4.588], [-4.793, 2.6, 4.593], [-1.602, 5.84, 4.597], [-1.589, 3.246, 6.383], [1.608, 5.182, 6.426], [-7.949, 5.194, 6.444], [-1.614, 5.198, 6.441], [-4.812, 3.247, 6.427], [-4.791, 5.205, 6.454], [1.622, 3.228, 6.457], [-4.772, 8.431, 6.491], [-3.182, 2.589, 7.247], [0.001, 5.838, 7.296], [0.022, 0.637, 7.324], [-0.011, 2.586, 7.304], [-3.214, 5.848, 7.395], [-3.177, 7.799, 7.418], [-6.372, 5.83, 7.415], [-6.364, 7.794, 7.439], [-3.205, 3.236, 9.04], [-0.089, 3.264, 9.1], [0.033, 5.189, 9.134], [-9.481, 5.237, 9.178], [-3.281, 5.175, 9.24], [-6.395, 5.246, 9.278], [-6.335, 8.461, 9.296], [-3.093, 8.428, 9.343], [1.638, 5.852, 9.996], [-1.398, 7.55, 10.01], [-1.61, 5.686, 10.046], [-1.681, 2.607, 10.076], [1.433, 2.808, 10.124], [-7.97, 5.964, 10.216], [-4.684, 7.862, 10.33], [-4.846, 5.812, 10.36], [-0.691, 0.564, 12.136], [-6.73, 6.791, 12.129], [-5.2, 4.102, 12.09], [-1.47, 5.072, 12.257], [-2.99, 2.512, 12.312], [0.815, 3.362, 12.536], [-4.708, 8.87, 12.672], [-4.093, 6.889, 14.084], [-1.688, 7.084, 14.263], [0.519, 5.486, 14.325], [-1.162, 2.824, 14.358], [-3.478, 4.336, 14.367], [-8.429, 6.51, 14.398], [-6.058, 5.312, 14.412], [-6.728, 9.207, 14.428], [-3.074, 2.267, 16.465], [0.804, 3.423, 16.419], [-7.939, 4.722, 16.466], [-3.909, 6.139, 16.54], [-1.474, 4.88, 16.399], [-0.778, 0.835, 16.491], [-6.364, 7.347, 16.468], [-5.506, 3.509, 16.53], [-1.904, 6.774, 18.52], [-1.142, 2.845, 18.516], [-6.774, 9.255, 18.528], [-5.913, 5.467, 18.56], [0.44, 5.409, 18.526], [-8.34, 6.713, 18.528], [-4.334, 8.049, 18.532], [-3.51, 4.171, 18.513], [-3.096, 2.276, 20.547], [0.784, 3.386, 20.602], [-7.933, 4.807, 20.521], [-3.907, 6.156, 20.598], [-1.536, 4.856, 20.609], [-0.839, 0.783, 20.615], [-6.325, 7.393, 20.624], [-5.522, 3.526, 20.573]]}}], "notes_on_the_results": {"known_limit": "This design's search didn't favour stoichiometric faces.", "notes": ["the chemical potentials given are in the middle of the range that the two crystals allow; the search could add or remove atoms at those, as if from a reservoir, and the interface energy includes what that gained; had the two crystals been their only source, with pure elements left over, the same cells would give about 2.1 J/m², or less if those elements reacted in turn", "in its cell the two crystals have mixed, so the interface isn't abrupt: the barrier there is that of the mixed layer found, and not of the contact's own crystal and face, and the interface energy includes the heat of that reaction, as far as this thin cell and short search let it go"]}, "run_times": ["structure search with the learned potential PET-MAD (183 atoms): 1,010 s on 16 vCPUs (AMD EPYC).", "r²SCAN relaxation in our DFT code (183 atoms): 251 s on 16 vCPUs (AMD EPYC).", "r²SCAN single point in our DFT code (183 atoms): 1,295 s on 16 vCPUs (AMD EPYC)."]}